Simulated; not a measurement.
{"film": "amorphous In–Ga–Sn–Zn oxide (In:Ga:Sn:Zn = 2:1:1:2)", "defect": "a proton", "series": "Protons in whole cells of amorphous oxides, from film to film", "method": "Plane-wave PAW DFT in our DFT code, at the one k-point (¼, ¼, ¼) and at the film's own fixed lattice. r²SCAN found the structures, with the middle of a smooth cutoff at 330 eV in the searches and then at 540 eV. HSE06, DD-PBE0 and HISS are single points at those structures, at 510 eV. DD-PBE0 has 1/ε∞ = 0.259 of exact exchange, by the film's calculated ε∞, and HISS is a double range-separated hybrid. An even number of electrons was relaxed without spin, and then tested for a lower magnetic state in r²SCAN, but not in the hybrids. \"HSE06, relaxed\" has each structure converged again in HSE06. The search alone was at the k-point (½, ½, ½). A site is named by the metals about its O in the perfect film. The proton was relaxed from three starts on every O, and from more on the lower ones, with no anneal of the film. The hydride was relaxed in holes throughout the cell, and again about the lowest. A minimum or a hop wasn't kept if its atoms that move over 0.5 Å are 20 or more, and form a chain across the cell, and so join their own images. A glass can relax for good when it's disturbed. So at low or limiting minima the defect was undone and the film relaxed, and any gain of over 0.05 eV was added back there, and at each minimum that is nearer to that film than to the first. That test can miss a gain, so a low site may still owe some of its depth to one. It can also find a gain that a form hadn't taken, which puts that form too high. H⁻ was also searched at a few single sites of the same cell, at (¼, ¼, ¼) and with its hops. The lowest of those forms count too where, after tests for a chain and for a gain, they lie clearly under the others in r²SCAN or in a hybrid's single point. At −1, H was also searched throughout the cell as a hydroxyl beside two electrons that metals trap, mostly by drawing two metals together as the O between them made way, or by making room for a lone pair on any Sn, Sb or Ge. That search was at (¼, ¼, ¼), and passed over any form whose undoing left the glass itself lower. Each such form has its own correction for images. It had no hops, so how fast it arises is unknown. Hops between those minima were then tried in rounds, the likeliest to carry the flow first, by nudged elastic bands or from guessed saddles, and each saddle was converged and relaxed down both sides. It gets the lesser of their gains, and lies no lower than either. A converged elastic band also joins its own ends, at its top, and a low one that failed to was run longer, with twice the images. A band can step over a narrow saddle or a gain, or pass through a minimum or a hop that spans the cell, and so may join its ends too low. The search paired only minima whose O lie within 3.5 Å in the perfect film, and tried at most two hops between two O. But the film can shift two O together, so a last stage also allowed pairs whose O lie further apart, and any hop that was guessed to be low. It tried those that were likely to lower the way across, in up to six rounds. The long-range barrier is the top of the lowest way that was found from a site to its own periodic image, over the cell's lowest site, without the zero-point energy. The diffusivity D is that of one defect in equilibrium on the whole periodic network, as the mean of three axes. The search aims at the lowest way in any direction, so D is often that of one channel, which repeats from cell to cell. Rates are from harmonic transition-state theory with quantum modes and no thermal expansion, times Skodje and Truhlar's tunnelling factor for a parabolic barrier. A prefactor is one saddle's rate divided by exp(−barrier/kT), so it includes the zero-point energy, which the barrier leaves out. Every method's rate has r²SCAN's prefactor, in which any other mode within 15 cm⁻¹ of zero counts as 15. The modes are the whole cell's, at the search's settings. A site's share of the time includes its vibrations' free energy, and a rate from the lowest site counts only for that site's share. Only the sites and saddles that matter most were converged at 540 eV, and have their own hybrids and modes. The rest keep the search's energies, moved as those moved on average, though a hybrid can reorder them by a few tenths of an eV. A step's free energy is never taken as lower than that of either end. Where unconverged minima more than halved D in that way, the weightiest were converged too. A missed hop would make D too low, and a missed deeper site too high. A real film also has rarer and deeper sites than one cell, and other defects that trap, so fewer defects should move more slowly there. A formation energy has the Fermi level at the same method's conduction edge, with the atoms at rest, counts O from ½O₂ and H from ½H₂, and has Kumagai and Oba's correction for a charge's images, as the mean over the cell's converged structures at that charge. The level is the Fermi level at which the lowest forms that were found at the two charges tie, wherever they lie in the cell. It's counted from that edge, so one in the gap is negative. D at the edge is for the Fermi level at the conduction edge, if the proton freely becomes the cell's lowest hydride or, where that was searched, its lowest hydroxyl beside two trapped electrons, which are assumed not to move. It counts H's own three modes in each. A hydride can in fact hop, which may raise it by several decades where the (+1/−1) level is in the gap, while a lower form at −1 would lower it. A metal counts as bonded to O and to H within 2.65 and 2.45 Å for In, 2.35 and 2.2 Å for Ga, 2.6 and 2.35 Å for Sn and 2.5 and 2.25 Å for Zn. A bond to O is broken or made if it passes that by 0.15 Å on both sides. Each quantity is over those cells that have it.", "film's_making": "The film is modelled by 6 cubic and periodic cells of 145 atoms, with no surface and no hydrogen of their own. They're fully oxidised (In at +3, Ga at +3, Sn at +4, Zn at +2), so no cation dopes them, and they have no carriers. A learned potential cooled each from a melt, at 30 K/ps from 1,900 to 700 K, at no pressure. Its cations began mixed at random, and cells so small can't show whether they would separate. 1 more of this film's cells was dropped for beginning to crystallise. r²SCAN relaxed the cells to zero pressure, though a cube keeps a shear stress, mostly of 1 to 2 GPa, and aged them: it put a vacancy (neutral, and +2) or a proton at each O, or a hydride beside each metal atom, relaxed, undid that and relaxed again, and kept forms that were over 0.04 eV lower with no O–O or metal–metal bond. A wider search can still find lower ones. A sputtered or ALD film isn't made so, and its structure may differ.", "known_errors": {"sites": "The following tests are of the same methods in amorphous In–Ga–Zn oxides, and not in this film. In six cells of different compositions, r²SCAN's search for the proton went on with more starts at every O and about 70% more hops, which lowered the lowest site in one, by 0.06 eV. An anneal by a learned potential, of 32 ps at up to 900 K, then led to a deeper site in two, by 0.12 and 0.18 eV (9 and 15% of the long-range barrier), or in all six, by up to 0.5, if changes that span the cell count. None of those cells was of lowered density. Some of a site's depth in a hybrid may be a gain of the film's that r²SCAN lacks. The remaining tests were of defects at single sites in such films. Forms in five compositions were relaxed again in cells eight times as large, in r²SCAN at the lower cutoff and with no new search. Some bare vacancies then gave their electrons to the band, and fell by 0.4 to 1.5 eV (30% of r²SCAN's gap or more), so the small cell can hold forms that a film wouldn't. They were all three neutral ones whose filled level lay within 0.3 eV of the conduction edge, three of 13 from there to 0.7, and seven of nine at +1 within 0.6, but none of 13 deeper forms. With electrons kept at the defect, 39 levels moved by 0.05 eV (root mean square; 4% of that gap), and 81 formation energies by 0.06, but 20 others, in which more than five atoms move over 0.5 Å, by 0.18 (15%). At the same structures, 16 r²SCAN levels differed in VASP by 0.04 eV, and 40 formation energies by 0.07 (root mean squares; 3 and 5% of the gap). From each method's conduction edge, 29 levels lay on average 0.57 eV higher in r²SCAN than in the RPA with G₀W₀'s edge, and 0.40 higher in HSE06 (19 and 14% of G₀W₀'s gap). DD-PBE0's and HISS's differed from the RPA's by 2 and 5% of it (root mean squares), though their gaps are 17% wider. Those tests were made before the hydroxyl was searched at −1. With about twice the starts its energy stayed within 0.05 eV at 17 of 24 sites, fell at six, by up to 0.3 eV (about 25% of r²SCAN's gap), and rose at one, by 0.4. A site then also starts from the whole cell's other minima, which lowered about one in eight, by a median of 0.3 eV and up to 1.2. Others may be missed by as much. In cells eight times as large, 20 forms with two electrons trapped beside one H were relaxed again too. Five of the nine whose filled level lay over r²SCAN's conduction edge or within 0.3 eV of it gave them to the band, but none of 11 deeper ones. With their electrons kept, their levels moved by 0.05 eV (root mean square; 3% of r²SCAN's gap). With the hydroxyl, 13 r²SCAN levels differed in VASP by 0.02 eV (2% of the gap), and 11 lay on average 0.57 eV over the RPA's, HSE06's 0.36 over, DD-PBE0's 0.04 under and HISS's 0.06 over (19, 12, 1 and 2% of G₀W₀'s gap). The correction for images puts its whole charge at the H, which by a model of two point charges lowers its level by about 0.02 eV.", "diffusion": "The following tests are of the same methods in amorphous In–Ga–Zn oxides, and not in this film. In six cells of different compositions, r²SCAN's search went on with more starts at every O and about 70% more hops, but within its limits on which minima it pairs. That moved the barrier by at most 0.04 eV (3%), and D at 300 °C by at most 0.4 of a decade. An anneal by a learned potential, of 32 ps at up to 900 K, then led to a deeper site in two, by 0.12 and 0.18 eV (9 and 15% of the barrier, and about a decade in D), or in all six, by up to 0.5, if changes that span the cell count. In 14 cells the lowest site and the two weightiest saddles were converged again in a cell eight times as large, in r²SCAN at the lower cutoff and with no new search. The heights of 27 saddles moved by 0.12 eV (root mean square; 9% of the mean barrier), and by up to 0.3, while 1 didn't converge. None of those cells was of lowered density. Some of a site's depth in a hybrid may be a gain of the film's that r²SCAN lacks. The remaining tests were of single hops in such films. At the full cutoff and with opposite finite differences, 12 hops' r²SCAN prefactors moved by 0.08 of a decade (root mean square; 20%), but the harmonic approximation itself wasn't tested. At the same structures, 31 r²SCAN barriers differed in VASP by 0.05 eV (root mean square; 6%). Against the RPA at the same structures, 36 barriers of defects with H were on average 12% lower in r²SCAN, and 7 to 8% in HSE06 and DD-PBE0, while HISS's scattered by 12%. For 24 of bare vacancies, the root mean square difference was 5% in HSE06 and DD-PBE0, 10% in r²SCAN and 14% in HISS."}, "lab_check": {"sites": "Nothing that this method gives for defects in this film has been checked against measurements. Against six measured amorphous oxides with Sn or Mg, HSE06's gaps were on average 31% too narrow, and HISS's and DD-PBE0's 12 and 15% off (root mean squares). What follows is of the same method in oxides of In, Ga and Zn alone. We found no measured thermodynamic level or formation energy of this defect in an amorphous film, so those and their trends with composition are unchecked. r²SCAN and HSE06 make H a shallow donor in crystalline ZnO, In₂O₃ and β-Ga₂O₃, as H or muonium is observed to be, while DD-PBE0 and HISS put its (+1/−1) level 0.3 eV under β-Ga₂O₃'s conduction edge. In dense amorphous InGaZnO₄ each method makes the lowest H⁺ stabler than the lowest H⁻ up to the conduction edge, in all eight cells, and in HSE06 no neutral atom was stable at any of 58 sites, as measured carriers and muons imply. A hydroxyl beside two trapped electrons, which was searched after that check, is stabler than the cell's lowest H⁺ at the edge in one of them in DD-PBE0 and HISS, and in none in r²SCAN or HSE06. With no bar set, H⁻'s filled level there (at the 50 or so sites where it stood out from the valence band) was on average 27% shallower in HSE06 than a measured state that grows with H but may be OH's, and 3 to 6% deeper in HISS and DD-PBE0. Five of hydrogen's harmonic wavenumbers in crystalline ZnO and In₂O₃ were 5.3% from measured ones in r²SCAN (root mean square, with the stretches' anharmonicity taken out), which just misses our bar of 5%. HSE06's gap of amorphous InGaZnO₄ is 21% under measured ones, and DD-PBE0's and HISS's are 8 to 9% over.", "diffusion": "Nothing that this method gives for defects in this film has been checked against measurements. Against six measured amorphous oxides with Sn or Mg, HSE06's gaps were on average 31% too narrow, and HISS's and DD-PBE0's 12 and 15% off (root mean squares). What follows is of the same method in oxides of In, Ga and Zn alone. For H⁺ in crystalline In₂O₃, HSE06's diffusivity at 450 °C was 6 times the measured one, within our bar of 30 times, but its activation energy was 44% (0.21 eV) too high, which misses our bar of 25%. In amorphous InGaZnO₄, HSE06's diffusivity (a geometric mean of eight cells) was off from four measured ones by a factor of 12 (from the logarithms' root mean square), within the bar of 30, being about 12 times too low at 100 °C and 19 times too high at 400. Its activation energy was 54% (0.44 eV) over the slope through those four, which misses the bar of 25%, and the other methods' were 46 to 68% over. The search was widened after the first comparison, in which HSE06 had a factor of 14 and 61%. The four are from one study, by way of a later paper's figure, of films rich in H whose ratio we took to be 1:1:1, and don't lie on one line: deuterium's slope up to 200 °C is 0.89 eV, and H's from 300 °C is 1.29. In crystalline ZnO, where we set no bar as measured slopes disagree, HSE06's diffusivity at 300 °C was about 85 times two measured ones, which traps may lower. Models of films' anneals and transistors' drift that were built on like calculations have missed their tests against measurements."}, "density_g/cm³": 6.36, "cells": 6, "the level (+1/−1) between a cell's lowest forms, with H⁻ alone at −1, from the conduction edge, in eV": {"cells": 6}, "the level (+1/−1) between a cell's lowest forms, with the lower of H⁻ and a hydroxyl beside two trapped electrons, from the conduction edge, in eV": {"cells": 6, "note": "In 4 of those cells it rests on a trap that is shallow in r²SCAN, and half or more of such forms ionised in a larger cell of an In–Ga–Zn oxide."}, "a cell's lowest formation energy at charge +1, with the Fermi level at the conduction edge, in eV": {"cells": 6}, "a cell's lowest formation energy at charge −1 as H⁻, with the Fermi level at the conduction edge, in eV": {"cells": 6}, "the long-range barrier at charge +1, in eV": {"cells": 6}, "D's activation energy from 100 to 400 °C, in eV": {"cells": 6}, "the formation energy at charge +1 at the top of the lowest way of hops across a cell, with the Fermi level at the conduction edge, in eV": {"cells": 6}, "log10 of D, in cm²/s, at 100 °C": {"cells": 6}, "log10 of D, in cm²/s, at 200 °C": {"cells": 6}, "log10 of D, in cm²/s, at 300 °C": {"cells": 6}, "log10 of D, in cm²/s, at 400 °C": {"cells": 6}, "log10 of D at the edge, in cm²/s, at 100 °C": {"cells": 6}, "log10 of D at the edge, in cm²/s, at 200 °C": {"cells": 6}, "log10 of D at the edge, in cm²/s, at 300 °C": {"cells": 6}, "log10 of D at the edge, in cm²/s, at 400 °C": {"cells": 6}}